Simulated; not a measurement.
{"formula": "Cs2Cu3HfF12", "space_group": "R-3m", "property": "electronic permittivity and Born charges", "method": {"name": "HSE06 perturbation theory, with the ions held, on the structure from r²SCAN, in its magnetic order and averaged over that order's domains", "program": "dft", "known_error": "In our tests of HSE06 on 15 magnetic insulators, beside four in which it gave no value or didn't finish, the electronic permittivity was typically 6% from the measured one, and no crystal's mean error was much over 10%, except in two compounds of Eu, whose values were 20 and 51% too high."}, "notes": ["The indices and the reflectance, at normal incidence, hold well below the gap and above the vibrations, and the polarisability is by Clausius and Mossotti's relation. A single permittivity is a mean over directions, and the single index and the reflectance follow from the mean electronic permittivity. The principal indices are listed lowest first, and the birefringence is their spread.", "Tensors have x along a and y in the plane of a and b, and a Born tensor is that of the atom at its site's listed position, with a row for each direction of the field. An element's sites are numbered in the structure's order.", "The structure's stability wasn't tested in HSE06.", "The values leave out spin–orbit coupling.", "The remaining notes are on the crystal's structure and ground state.", "r²SCAN can choose the wrong magnetic order, or give one to a crystal that really has none."], "caution": "Some of these results are doubtful; see the notes after them.", "structure": {"cell": {"a": 7.13, "c": 20.55}, "sites": [["Cs", "6c", 0, 0, 0.3955], ["Cu", "9d", 0.5, 0, 0.5], ["Hf", "3a", 0, 0, 0], ["F", "18h", 0.1299, 0.8701, 0.1806], ["F", "18h", 0.1348, 0.8652, 0.9458]], "relaxed_in": "r²SCAN", "starting_structure": "a calculated one from the Materials Cloud three-dimensional crystals database, as copied in the data set Massive Atomic Diversity"}, "values": {"electronic_permittivity": 2.19, "refractive_index": 1.48, "principal_refractive_indices": [1.448, 1.495, 1.495], "birefringence": 0.048, "reflectance_below_the_gap": 0.037, "electronic_polarisability_Å3_per_formula_unit": 20.4, "electronic_permittivity_tensor": [[2.24, 0, 0], [0, 2.24, 0], [0, 0, 2.1]], "born_charges_e": [{"site": "Cs", "mean": 1.3, "tensor": [[1.31, 0, 0], [0, 1.31, 0], [0, 0, 1.27]]}, {"site": "Cu", "mean": 2.17, "tensor": [[2.36, 0, 0], [0, 2.33, -0.02], [0, 0.01, 1.81]]}, {"site": "Hf", "mean": 4.4, "tensor": [[4.36, 0, 0], [0, 4.36, 0], [0, 0, 4.5]]}, {"site": "F1", "mean": -1.07, "tensor": [[-1.03, -0.38, -0.09], [-0.38, -1.48, 0.05], [-0.08, 0.05, -0.7]]}, {"site": "F2", "mean": -1.18, "tensor": [[-1.24, 0.28, 0.45], [0.28, -0.92, -0.26], [0.46, -0.26, -1.38]]}]}, "ground_state": {"method": "r²SCAN", "program": "dft", "energy_above_hull_meV_per_atom": 1, "magnetic_order": "ferrimagnetic", "kind_of_order_is_decided_in_this_method": false}, "notes_on_the_results": {"notes": ["Where the gap without exact exchange is narrow or closed, as it is here, HSE06's electronic permittivity can be far off.", "The remaining notes are on the crystal's structure and ground state.", "The magnetic order is undecided, since the lowest states are too close to rank with confidence.", "The gap depends on the order: in r²SCAN and on the same k-points, another state, with opposed spins and no net moment, has a gap that is 0.17 eV wider.", "A non-collinear magnetic order, of which none was calculated, is likely to be lower.", "In its magnetic order, a distortion shifts atoms by up to 0.02 Å, which is averaged out in the structure that is given.", "Without a U, the gap in r²SCAN of a compound with moments on an open d shell can be several times too narrow."]}, "run_times": {"this_property": ["HSE06 single point (18 atoms, 3×3×3 k-mesh, spin-polarised): 44 s on 16 vCPUs (AMD EPYC).", "HSE06 DFPT permittivity and Born charges with their ground state (18 atoms, 3×3×3 k-mesh, further k-points of its own for the field's response, spin-polarised): 6.9 min on 32 vCPUs (AMD EPYC).", "Together these used 3.9 vCPU-hours."]}}